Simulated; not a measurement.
{"formula": "Na4OsH6", "space_group": "R-3c", "property": "relaxed structure and formation energy", "method": {"name": "r²SCAN", "program": "dft", "known_error": "On compounds other than oxides and halides in our tests, it missed measured formation enthalpies by 0.06 eV per atom and volumes by 1.6% on average. Its competing phases and elements may have used any of our builds. Put on one zero, their energies agreed within 0.13 meV per atom in nine of ten, but about one magnetic run in fifty ended in another state."}, "notes": ["A learned potential took the relaxation's first steps, and DFT finished it. No distortion of lower symmetry was looked for, except any that an order of spins or orbitals brings, so the crystal may be unstable against one.", "The values with spin–orbit coupling rest on a further run, with no atom moved. All the others leave it out.", "The hull is built from a list of measured and predicted phases of these elements, in the same method. Most of those were relaxed by a learned potential and then loosely by DFT, which in a few left the potential's cell as it was.", "In our tests the cohesive energies of 22 transition metals missed by 0.4 eV per atom on average, and a compound carries its elements' errors in proportion.", "The formation energy leaves out zero-point energy, which matters with so much hydrogen.", "A label such as Na1 counts that element's sites, in the structure's order.", "The formation energy is relative to bcc Na, hcp Os and H₂ molecules.", "Our list of phases has no other structure of this formula, so none was compared.", "The gap in r²SCAN is typically 20 to 30% too narrow, by our tests.", "With spin–orbit coupling a gap in r²SCAN is usually too narrow, so it needn't be nearer the real one than the gap without."], "values": {"formation_energy_eV_per_atom": -0.325, "energy_above_hull_meV_per_atom": 0, "cohesive_energy_eV_per_atom": 2.73, "band_gap_eV": 2.53, "gap_is_direct": false, "least_direct_gap_eV": 2.56, "density_g_per_cm3": 3.53, "volume_Å3_per_atom": 12.31, "magnetic_order": "none", "formation_energy_with_spin_orbit_eV_per_atom": -0.321, "band_gap_with_spin_orbit_eV": 2.25, "least_direct_gap_with_spin_orbit_eV": 2.25, "dimensions_of_bonding": 3, "is_polar": false, "nearest_neighbours_Å": {"Os–H": 1.74, "Na–H": 2.33}, "neighbours": {"Na1": "6 H at 2.33 Å", "Na2": "8 H (4 at 2.40, 2 at 2.51 and 2 at 2.78 Å)", "Os": "6 H at 1.74 Å [OsH₆ octahedron]", "H": "1 Os at 1.74 Å and 5 Na at 2.33 to 2.78 Å"}, "shortest_distances_of_other_pairs_Å": {"Na–Os": 2.84, "Na–Na": 3.41}, "lowest_mixture_of_other_formulas": [{"formula": "Na3OsH7", "space_group": "P4_2/mnm", "share_of_atoms": 0.5, "formation_energy_eV_per_atom": -0.351, "structure_is_from": "the Materials Project"}, {"formula": "NaH", "space_group": "Fm-3m", "share_of_atoms": 0.455, "formation_energy_eV_per_atom": -0.288, "structure_is_from": "the Materials Project"}, {"formula": "Os", "share_of_atoms": 0.045}], "energy_above_that_mixture_meV_per_atom": -19}, "structure": {"cell": {"a": 9.082, "c": 11.374}, "sites": [["Na", "6a", 0, 0, 0.25], ["Na", "18e", 0.3815, 0, 0.25], ["Os", "6b", 0, 0, 0], ["H", "36f", 0.0306, 0.1702, 0.4124]], "relaxed_in": "r²SCAN", "before_relaxation": {"source": "a guess, made by putting other elements into another crystal's structure, and relaxing or resizing it with learned potentials", "space_group": "R-3c", "cell": {"a": 9.149, "c": 11.47}, "sites": [["Na", "6a", 0, 0, 0.25], ["Na", "18e", 0.391, 0, 0.25], ["Os", "6b", 0, 0, 0], ["H", "36f", 0.0372, 0.1711, 0.413]]}}, "notes_on_the_results": {"notes": ["Through its 6 H, Na1 shares faces with 2 Os, edges with 9 Na, and corners with 6 Na (Na–H–Na 177°). Through its 8 H, Na2 shares faces with 4 Na and 2 Os, edges with 7 Na, and corners with 6 Na and 2 Os. Through its 6 H, Os shares faces with 8 Na, and corners with 6 Na.", "The relaxed crystal is itself among the listed phases, one built by analogy with a form of Na₄RuH₆.", "No moments survive from a start with parallel spins.", "The band gap is indirect, from the zone-boundary point k = (0, 0.5, 1) to Γ. The least direct gap lies at Γ. Here k is in the reciprocal axes of the conventional cell."]}, "run_times": {"relaxation_and_ground_state": ["The learned potential PET-MAD, first guess at the structure, which DFT may not use (22 atoms): 12 s on 4 vCPUs (AMD EPYC).", "r²SCAN single point, 3 runs (22 atoms): from 13 s (3×3×3 k-mesh) to 18 s (128 k-points) on 4 vCPUs (Intel Xeon), summing to 46 s.", "r²SCAN relaxation (22 atoms, 32 k-points, 6 steps): 17 s on 4 vCPUs (Intel Xeon).", "r²SCAN single point with band energies (22 atoms, 32 k-points, bands at 43 k-points): 3 s on 16 vCPUs (AMD EPYC).", "r²SCAN single point with band energies (22 atoms, 32 k-points, bands at 24 k-points): 23 s on 4 vCPUs (Intel Xeon).", "r²SCAN+SOC single point with band energies, 2 runs (22 atoms, 3×3×3 k-mesh): 8 s (with a search for the band edges over many further k-points) and 12 s (bands at 9 k-points) on 16 vCPUs (Intel Xeon).", "Together these used 13 vCPU-minutes."]}}